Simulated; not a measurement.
{"formula": "Na8SnSi6O18", "space_group": "R-3m", "property": "refractive index and optical absorption", "method": {"name": "r²SCAN by independent particles, moved to HSE06's gap, without excitons, local fields, phonons or spin–orbit coupling", "program": "dft", "known_error": "In our tests on 54 crystals with direct gaps over 1.2 eV, it missed the refractive index measured below the gap by 3% on average, while Abbe numbers were about a quarter too high, and absorption near the edge was often only half the measured."}, "notes": ["The remaining notes are on the crystal's structure and ground state.", "The gap in r²SCAN is typically 20 to 30% too narrow, by our tests."], "structure": {"cell": {"a": 10.195, "c": 13.205}, "sites": [["Na", "6c", 0, 0, 0.2433], ["Na", "9d", 0.5, 0, 0.5], ["Na", "9e", 0.5, 0, 0], ["Sn", "3a", 0, 0, 0], ["Si", "18h", 0.1522, 0.8478, 0.5692], ["O", "18g", 0.2578, 0, 0.5], ["O", "18h", 0.0894, 0.9106, 0.099], ["O", "18h", 0.1125, 0.8875, 0.6761]], "relaxed_in": "r²SCAN", "starting_structure": "a calculated one from the Materials Project"}, "values": {"refractive_index_at_long_wavelengths": 1.57, "electronic_permittivity": 2.46, "refractive_index_at_589_nm": 1.58, "refractive_index_at_589_nm_by_polarisation": {"across c": 1.58, "along c": 1.59}, "birefringence_at_long_wavelengths": 0.016, "birefringence_at_589_nm": 0.016, "abbe_number": 68, "onset_of_direct_absorption_at_1_per_μm_eV": 6.27, "onset_above_band_gap_eV": 0.32, "onset_of_direct_absorption_at_10_per_μm_eV": 7.54, "direct_absorption_at_589_nm_per_μm": 0, "efficiency_of_an_ideal_solar_cell_0.5_μm_thick_by_direct_absorption_percent": 0.0}, "ground_state": {"method": "r²SCAN", "program": "dft", "energy_above_hull_meV_per_atom": 0, "magnetic_order": "none"}, "notes_on_the_results": {"notes": ["Every transition is moved up by 1.10 eV, which makes the least direct gap 6.05 eV, as in HSE06. The band gap in HSE06 is 5.96 eV, and without phonons nothing is absorbed between the two.", "The transition across r²SCAN's least direct gap, at Γ, is weak: its Kane energy 2|p|²/m is 0.82 eV, as a mean over polarisations (1.2 across c and 0.00 along c). That is summed over the 2 transitions within about 0.03 eV of the lowest. The first transition at that point whose mean Kane energy is 1 eV or more lies 1.16 eV higher.", "Some polarisation reaches 1 per μm at 6.13 eV, and at 6.93 eV all of them do, a spread of 0.80 eV. By axis, it is first reached at 6.13 eV across c and 6.93 eV along c.", "Up to 13 eV, the mean ε₂, smoothed by 0.1 eV, has peaks of 1.1 at 8.2 eV, 2.6 at 11.1 eV and 2.6 at 12.5 eV.", "The onsets share the error of HSE06's gap. In our tests on crystals other than halides to which it gave 4 to 6 eV, HSE06 missed 14 measured band gaps by 0.4 eV on average, nearly always too narrow, and 28 edges of absorption by as much, either way."]}, "run_times": {"this_property": ["HSE06 single point with band energies (33 atoms, 3×3×3 k-mesh, bands at 3 k-points): 34 s on 16 vCPUs (AMD EPYC).", "r²SCAN single point with independent-particle optics, 2 runs (33 atoms, 54 k-points): 13 s (1 k-point for the optics, 59 empty bands) and 8.6 min (90 empty bands, k·p interpolation between the k-points) on 4 vCPUs (AMD EPYC).", "Together these used 44 vCPU-minutes."]}}